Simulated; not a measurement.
{"formula": "Pu2Pd2In", "space_group": "P4/mbm", "property": "phonon spectrum", "method": {"name": "harmonic phonons by finite displacements in r²SCAN", "program": "The DFT code for the forces and phonopy 4.13 for the interpolation, with our own scripts for the force constants and sums", "known_error": "In our tests on crystals that r²SCAN makes magnetic metals, the highest optical frequency at Γ, without any longitudinal shift, was typically 4% from the measured one and at worst 19% (12 crystals), but it gave a stable ferromagnet (hcp Co) a large imaginary mode in two programs."}, "notes": ["The force constants are from frozen waves at 12 distinct wavevectors, on a superlattice that is at least 15 Å across.", "The k-mesh stands for a supercell 43 Å across, and not the 48 or more that we aim at in a metal, to keep within our limits on one calculation's memory and time.", "Its magnetic state has less symmetry than its space group, as has any distortion that comes with it, which can split modes, and where it makes two kinds of one named point, the softer is listed.", "The electrons are smeared by 0.15 eV, which weakens any anomaly that comes from the Fermi surface.", "The sums over the modes are given whether or not the crystal survives to each temperature, and leave out anharmonicity, thermal expansion, the electrons' part and the spins' part.", "The k-points can move a metal's low modes far: in our tests a denser mesh raised one by half in one metal, and made a large imaginary one real in another.", "An instability that the Fermi surface causes between the calculated wavevectors could be missed, as could a weak one to a uniform strain.", "The Debye temperature is that of a Debye spectrum with the same mean frequency, and can lie far from the usual one, which rests on the sound waves.", "The dispersion's lines are in the reciprocal axes of the conventional cell, and run from Γ up to the wave that doubles the primitive cell. A point with * is interpolated, which is least sure for the lowest branches, and can make a real mode imaginary. The moments make some equivalent directions unlike. Each line is only one of those, and its indices don't say which.", "The vibrations are calculated without spin–orbit coupling, which can shift them with such heavy atoms.", "We haven't tested the vibrations of any compound of Np, Pu, Am or Cm against measurement.", "The remaining notes are on the crystal's structure and ground state.", "A partly filled 5f shell has several states in r²SCAN, and a calculation can end in one that is up to 0.1 eV per atom above the lowest, with another gap and another ranking of the magnetic orders. In our tests, r²SCAN's volumes for metals with moments on plutonium ran from 6% too small to 10% too large.", "The ground state's moments on plutonium are the spins alone, without the orbital moments that spin–orbit coupling brings. The real moments on plutonium, and their order, may be quite different, and in many such metals they vanish.", "DFT can miss strong correlation in the 5f bands of plutonium, so the real states at the Fermi level may be quite different.", "r²SCAN can give a metal moments that are too large, or that the real one lacks, and can choose the wrong order."], "caution": "The crystal's structure or ground state is in some doubt; see the notes after the results.", "structure": {"cell": {"a": 7.675, "c": 3.89}, "sites": [["Pu", "4g", 0.1769, 0.6769, 0], ["Pd", "4h", 0.372, 0.872, 0.5], ["In", "2b", 0, 0, 0.5]], "relaxed_in": "r²SCAN", "starting_structure": "a calculated one from the Materials Project"}, "values": {"has_imaginary_modes": false, "highest_frequency_cm-1": 157, "optical_frequencies_at_gamma_cm-1": [55, 56, 59, 62, 64, 64, 64, 72, 74, 82, 85, 86, 87, 89, 97, 100, 100, 101, 104, 106, 108, 110, 112, 113, 116, 152, 157], "frequencies_at_zone_boundary_cm-1": {"Z": [34, 42, 60, 60, 62, 63, 64, 65, 65, 68, 69, 76, 79, 80, 83, 84, 86, 93, 93, 98, 100, 100, 105, 109, 109, 116, 121, 122, 147, 153], "X": [36, 36, 38, 38, 52, 52, 60, 60, 68, 68, 70, 70, 77, 77, 83, 83, 90, 90, 100, 100, 104, 104, 108, 108, 108, 108, 115, 115, 154, 154], "M": [38, 38, 40, 40, 51, 51, 54, 54, 72, 72, 77, 77, 85, 85, 86, 86, 90, 90, 101, 101, 103, 103, 106, 106, 110, 110, 112, 112, 155, 155], "A": [39, 39, 57, 57, 64, 64, 66, 66, 68, 68, 74, 74, 77, 77, 78, 78, 82, 82, 103, 103, 109, 109, 111, 111, 113, 113, 116, 116, 148, 148], "R": [44, 44, 52, 52, 64, 64, 68, 68, 70, 70, 75, 75, 76, 76, 80, 80, 87, 87, 95, 95, 105, 105, 111, 111, 115, 115, 117, 117, 149, 149]}, "dispersion_cm-1": {"(ζ, 0, 0)": {"ζ = 0": [0, 0, 0, 55, 56, 59, 62, 63, 64, 64, 72, 74, 82, 85, 86, 87, 89, 97, 100, 101, 101, 104, 106, 108, 110, 112, 113, 116, 152, 157], "ζ = 1/4*": [18, 20, 32, 50, 55, 55, 56, 63, 64, 67, 72, 75, 79, 83, 85, 86, 91, 98, 100, 102, 103, 104, 105, 109, 109, 111, 115, 117, 152, 156], "ζ = 1/2": [36, 36, 39, 39, 51, 51, 62, 62, 68, 68, 69, 69, 79, 79, 85, 85, 97, 97, 101, 101, 104, 104, 108, 108, 108, 108, 117, 117, 154, 154]}, "(ζ, ζ, 0)": {"ζ = 0": [0, 0, 0, 55, 56, 59, 62, 63, 64, 64, 72, 74, 82, 85, 86, 87, 89, 97, 100, 101, 101, 104, 106, 108, 110, 112, 113, 116, 152, 157], "ζ = 1/4*": [22, 28, 46, 47, 50, 52, 56, 59, 65, 70, 71, 75, 80, 83, 86, 86, 91, 95, 100, 101, 103, 104, 105, 108, 110, 110, 114, 116, 153, 155], "ζ = 1/2": [38, 38, 40, 40, 51, 51, 54, 54, 72, 72, 77, 77, 85, 85, 86, 86, 90, 90, 101, 101, 103, 103, 106, 106, 110, 110, 112, 112, 155, 155]}, "(0, 0, ζ)": {"ζ = 0": [0, 0, 0, 55, 56, 59, 62, 63, 64, 64, 72, 74, 82, 85, 86, 87, 89, 97, 100, 101, 101, 104, 106, 108, 110, 112, 113, 116, 152, 157], "ζ = 1/4": [38, 38, 50, 58, 58, 59, 60, 66, 68, 68, 70, 71, 78, 82, 86, 86, 86, 88, 95, 96, 101, 103, 109, 111, 113, 114, 117, 119, 153, 153], "ζ = 1/2": [34, 42, 60, 60, 62, 63, 64, 65, 65, 68, 69, 76, 79, 80, 83, 84, 86, 93, 93, 98, 100, 100, 105, 109, 109, 116, 121, 122, 147, 153]}}, "density_of_states": {"bin_width_cm-1": 10, "percent_of_modes": [0, 0, 1, 3, 6, 9, 13, 13, 12, 8, 16, 13, 0, 0, 2, 4]}, "mean_frequency_cm-1": 86, "mean_frequency_by_element_cm-1": {"Pu": 73, "Pd": 97, "In": 91}, "debye_temperature_of_the_mean_frequency_K": 165, "widest_gap_cm-1": 21, "branch_groups": [{"branches": 28, "range_cm-1": [0, 122], "kinetic_energy_percent": {"Pu": 42, "Pd": 36, "In": 21}}, {"branches": 2, "range_cm-1": [143, 157], "kinetic_energy_percent": {"Pd": 93}}], "zero_point_energy_meV_per_atom": 16.0, "vibrational_free_energy_meV_per_atom": {"50 K": 14, "100 K": 6, "200 K": -27, "298 K": -72, "600 K": -254, "1000 K": -557}, "vibrational_entropy_J_per_K_mol_atoms": {"50 K": 9.7, "100 K": 22.9, "200 K": 39.0, "298 K": 48.7, "600 K": 66.0, "1000 K": 78.7}, "isochoric_heat_capacity_J_per_K_mol_atoms": {"50 K": 15.4, "100 K": 21.8, "200 K": 24.1, "298 K": 24.5, "600 K": 24.8, "1000 K": 24.9}, "isochoric_specific_heat_at_298_K_J_per_g_K": 0.15, "mean_on_site_force_constant_N_per_m": {"Pu": 86, "Pd": 65, "In": 59}, "rms_displacement_along_one_axis_at_298_K_Å": {"Pu": 0.095, "Pd": 0.108, "In": 0.107}, "rms_displacement_along_one_axis_at_0_K_Å": {"Pu": 0.033, "Pd": 0.043, "In": 0.042}, "rms_displacement_by_axis_at_298_K_Å": {"Pu": {"c": 0.089, "perpendicular to c": 0.098}, "Pd": {"c": 0.11, "perpendicular to c": 0.106}, "In": {"c": 0.125, "perpendicular to c": 0.096}}}, "ground_state": {"method": "r²SCAN", "program": "dft", "energy_above_hull_meV_per_atom": 0, "magnetic_order": "antiferromagnetic"}, "notes_on_the_results": {"notes": ["The zone's boundary is listed only where a wave doubles the cell. The softest mode there has 53% of its kinetic energy on Pu and 42% on In. In moves furthest.", "The forces are those of its calculated antiferromagnetic order at 0 K.", "The remaining notes are on the crystal's structure and ground state.", "In its magnetic order, a distortion strains the crystal by up to 0.2% and shifts atoms by up to 0.03 Å, which is averaged out in the structure that is given."]}, "run_times": {"this_property": ["r²SCAN single point, 61 runs (spin-polarised): from 2.4 min (20 atoms, 128 k-points) to 3.5 h (40 atoms, 64 k-points) on 16 vCPUs, summing to 62 h.", "r²SCAN single point, 3 runs (40 atoms, 64 k-points, spin-polarised): 55 to 97 min each on 32 vCPUs (Intel Xeon), summing to 3.7 h.", "r²SCAN single point, with its SCF unconverged, 9 runs (40 atoms, spin-polarised): from 46 min (64 k-points) to 2.8 h (4×4×4 k-mesh) on 16 vCPUs (Intel Xeon), summing to 13 h.", "phonopy, phonon spectrum and thermal properties from given force constants (10 atoms): 2 s on 4 vCPUs (AMD EPYC).", "phonopy, phonon density of states from given force constants (10 atoms): 2 s on 4 vCPUs (AMD EPYC).", "phonopy, phonon dispersion from given force constants (10 atoms): 2 s on 4 vCPUs (AMD EPYC).", "Together these used 1330 vCPU-hours."]}}